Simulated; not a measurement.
{"formula": "PuBe13", "space_group": "Fm-3c", "property": "Bader charges", "method": {"name": "r²SCAN, with Bader's analysis of the density", "program": "our DFT code", "known_error": "In our tests on over 100 crystals, our DFT code's and VASP's mean charges of an element differed by 0.01 e in the median, and by about 0.3 e at most, in perchlorates, where our DFT code's match a calculation with all the electrons."}, "notes": ["Sites are numbered by element in the order of the structure's list, and are given only where an element's atoms differ by 0.05 e or more.", "A Bader charge is not an oxidation state: in a salt it's usually smaller, and in an alloy it also counts how the atoms share the space.", "Our own script averages the atoms' charges, and gives any maximum of the density on a bond between two like atoms of a non-metal or metalloid to those atoms.", "Electrons between the atoms, as in an electride, count as an atom's unless the density has a maximum there.", "The values leave out spin–orbit coupling.", "The remaining notes are on the crystal's structure and ground state.", "A partly filled 5f shell has several states in r²SCAN, and a calculation can end in one that is up to 0.1 eV per atom above the lowest, with another gap and another ranking of the magnetic orders. In our tests, r²SCAN's volumes for metals with moments on plutonium ran from 6% too small to 10% too large.", "The ground state's moments on plutonium are the spins alone, without the orbital moments that spin–orbit coupling brings. The real moments on plutonium, and their order, may be quite different, and in many such metals they vanish.", "DFT can miss strong correlation in the 5f bands of plutonium, so the real states at the Fermi level may be quite different.", "r²SCAN can give a metal moments that are too large, or that the real one lacks, and can choose the wrong order."], "values": {"mean_charges_e": {"Pu": 1.21, "Be": -0.09}, "charges_of_unlike_sites_e": {"Be1": -7.96, "Be2": 0.56}, "mean_basin_volumes_Å3": {"Pu": 19.9, "Be": 8.8}}, "structure": {"cell": {"a": 10.235}, "sites": [["Pu", "8a", 0.25, 0.25, 0.25], ["Be", "8b", 0, 0, 0], ["Be", "96i", 0, 0.1138, 0.176]], "relaxed_in": "r²SCAN", "starting_structure": "a calculated one from the Materials Project"}, "ground_state": {"method": "r²SCAN", "program": "our DFT code", "energy_above_hull_meV_per_atom": 0, "magnetic_order": "antiferromagnetic"}, "run_times": {"this_property": ["Our DFT code, r²SCAN single point with Bader charges (56 atoms, 196 k-points, spin-polarised): 7.1 min on 16 vCPUs (AMD EPYC)."]}}